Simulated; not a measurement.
{"material": "amorphous Si₇₆P₁₆B₈ oxide", "family": "silicate glasses and oxynitrides", "design": {"base": "Si", "second": "P", "second_percent": 16, "third": "B", "third_percent": 8, "fourth": null, "fourth_percent": 0, "nitrogen": 0}, "nominal_atomic_percent": {"B": 2.63, "O": 67.11, "P": 5.26, "Si": 25.0}, "method": "One cell of this glass, which learned potentials quenched from the melt and DFT then relaxed. One cell's values scatter about the glass's. Springs kept the hot anions from pairing. So fast a quench leaves more disorder than a real glass has, and the composition may really crystallise or unmix. VASP then calculated the cells in r²SCAN+rVV10 at one k-point, without spin. A cell counts as relaxed if no force is over 0.15 eV/Å. A learned potential proposes how the ions follow a strain or a field, and directions in which it slides are pinned. That can leave one cell's modulus a fifth too high. The moduli are Voigt's averages, an upper bound. Neighbours are counted within 1.32 times the cation's usual distance to its three nearest anions, and their means are over the cations. The mean bond length averages each kind of bond's median. The formation energy is from the elements' crystals and molecules, whose runs had their own cutoff and k-meshes, with no correction. The electrons' responses are plain r²SCAN's. The spectrum is of independent electrons on a finer mesh, with the empty bands raised by HSE06's shift. Tauc's line is fitted where α is 30,000 to 200,000 per cm, and no gap is given where it ends well below the cells' lowest transitions. The index is at 633 nm, from ε∞ in a finite field, with that spectrum's dispersion.", "check_against_measurements": {"summary": "Against measurements on dense films and bulk glasses of oxides and oxynitrides, this method's mean error, and its root-mean-square error in a change, were: density 1% low and 5% (45 cases); Young's modulus 18% low and 21% (29 cases); index 1% high and 3% (34 cases); dielectric constant κ 3% low and 37% (76 cases); Tauc gap 13% low and 23% (31 cases, and 1 with no value). Over amorphous materials of all sorts, they were 1% high and 2% for 50 bond lengths, and 1% high and 13% for 53 coordination numbers. No formation energy or thermal conductivity was compared.", "properties": {"density": {"bar": "met", "least_change_taken_as_resolved": "12%"}, "Young's modulus": {"bar": "missed, with an error in a change of 21% (23% among films), against a bar of 11% and 64% for predicting no change", "least_change_taken_as_resolved": "26%"}, "refractive index": {"bar": "missed, with an error in a change of 4.1% among films, against a bar of 3.5% and 19% for predicting no change", "least_change_taken_as_resolved": "7%"}, "dielectric constant κ": {"bar": "missed, with an error in a change of 37% (45% among films), against a bar of 15% and 90% for predicting no change", "least_change_taken_as_resolved": "57%"}, "Tauc gap": {"bar": "missed, with an error in a change of 23%, against a bar of 9% and 39% for predicting no change", "least_change_taken_as_resolved": "26%"}, "mean bond length": {"bar": "missed, with an error in a change of 2.7% among films, against a bar of 2% and 22% for predicting no change", "least_change_taken_as_resolved": "4%"}, "mean coordination number": {"bar": "missed, with an error in a change of 13% (15% among films), against a bar of 10% and 69% for predicting no change", "least_change_taken_as_resolved": "17%"}}}, "atoms_in_the_cell": {"B": 3, "O": 67, "P": 5, "Si": 25}, "density_g_per_cm3": 2.223, "youngs_modulus_gpa": 62.802, "mean_coordination": 3.909, "mean_bond_length_angstrom": 1.591, "formation_energy_ev_per_atom": -2.812, "bulk_modulus_gpa": 43.368, "shear_modulus_gpa": 24.948, "failures": [], "structure_from_the_learned_potential": {"cubic_cell_side_angstrom": 11.355, "positions_angstrom": {"B": [[7.817, 6.141, 10.281], [10.913, 2.084, 9.031], [8.919, 0.804, 6.375]], "O": [[5.631, 3.21, 10.593], [6.638, 3.823, 1.502], [1.561, 0.676, 6.873], [4.201, 2.754, 1.355], [11.32, 2.576, 1.575], [6.646, 9.861, 0.613], [2.08, 2.655, 2.802], [7.15, 7.322, 4.588], [3.832, 0.663, 2.972], [10.163, 0.401, 2.782], [3.093, 8.443, 2.848], [8.901, 2.819, 2.466], [11.089, 9.47, 4.085], [0.476, 10.655, 11.268], [2.654, 9.55, 0.586], [9.65, 1.828, 9.43], [3.455, 8.831, 7.013], [8.065, 0.524, 7.419], [3.84, 10.231, 4.874], [0.56, 1.164, 9.24], [6.778, 2.848, 3.908], [4.905, 0.115, 10.761], [6.99, 6.912, 9.498], [10.843, 7.286, 5.439], [2.357, 8.304, 9.312], [6.36, 1.264, 1.105], [5.472, 0.518, 8.22], [9.685, 10.559, 9.955], [0.859, 10.014, 8.277], [9.095, 7.342, 2.525], [6.223, 2.052, 6.312], [2.958, 0.094, 9.041], [8.414, 1.125, 5.144], [1.924, 8.311, 5.117], [7.783, 4.764, 10.194], [0.355, 2.828, 6.094], [0.705, 7.082, 3.128], [7.862, 5.223, 3.185], [2.219, 7.09, 0.92], [6.297, 7.029, 6.868], [9.942, 8.897, 0.68], [0.651, 7.537, 7.69], [1.205, 10.673, 2.424], [0.626, 0.648, 4.525], [9.4, 6.815, 7.794], [8.555, 6.741, 11.271], [11.311, 8.429, 9.924], [4.47, 6.949, 8.683], [11.354, 5.157, 6.833], [4.558, 8.125, 0.805], [9.399, 1.111, 0.498], [10.274, 0.639, 6.573], [0.048, 3.958, 3.721], [10.978, 6.487, 0.842], [7.168, 2.578, 8.696], [7.474, 0.376, 10.289], [4.727, 9.507, 9.149], [5.533, 5.374, 5.041], [1.345, 4.753, 1.713], [6.025, 0.343, 4.355], [9.336, 3.525, 6.695], [5.371, 9.809, 2.772], [4.72, 7.765, 5.04], [6.632, 7.519, 2.075], [5.851, 4.803, 8.423], [11.211, 3.289, 8.443], [2.42, 0.897, 0.783]], "P": [[5.882, 6.747, 5.372], [0.945, 8.549, 8.753], [0.794, 3.521, 2.553], [3.12, 8.287, 1.396], [10.756, 3.739, 6.974]], "Si": [[1.51, 0.19, 8.387], [6.861, 1.608, 4.905], [10.666, 6.688, 6.945], [7.677, 6.815, 3.115], [5.846, 8.831, 1.599], [5.963, 6.405, 8.346], [1.7, 10.825, 0.928], [4.754, 10.937, 3.748], [5.703, 2.749, 0.78], [7.576, 3.691, 2.807], [3.155, 1.727, 1.984], [6.717, 1.412, 7.702], [0.322, 1.213, 5.978], [3.805, 8.375, 8.494], [6.376, 0.018, 0.065], [0.955, 6.352, 1.73], [9.915, 1.734, 1.88], [6.628, 3.855, 9.478], [9.061, 0.644, 10.351], [3.453, 8.75, 5.388], [0.482, 8.04, 4.429], [9.599, 7.328, 0.979], [4.521, 11.105, 9.243], [10.656, 9.649, 10.825], [0.026, 10.938, 3.48]]}}, "structure_relaxed_by_dft": {"cubic_cell_side_angstrom": 11.358, "positions_angstrom": {"B": [[7.833, 6.153, 10.289], [10.91, 2.082, 9.029], [8.932, 0.79, 6.39]], "O": [[5.654, 3.205, 10.604], [6.613, 3.835, 1.532], [1.573, 0.682, 6.866], [4.195, 2.745, 1.345], [11.321, 2.572, 1.557], [6.654, 9.862, 0.614], [2.067, 2.638, 2.791], [7.142, 7.331, 4.586], [3.822, 0.644, 2.956], [10.158, 0.411, 2.787], [3.081, 8.486, 2.851], [8.897, 2.83, 2.428], [11.085, 9.471, 4.076], [0.475, 10.662, 11.241], [2.641, 9.543, 0.577], [9.65, 1.823, 9.435], [3.462, 8.82, 7.015], [8.077, 0.524, 7.44], [3.86, 10.23, 4.882], [0.554, 1.159, 9.227], [6.815, 2.861, 3.933], [4.899, 0.11, 10.787], [7.013, 6.922, 9.491], [10.846, 7.29, 5.444], [2.357, 8.303, 9.306], [6.365, 1.266, 1.121], [5.477, 0.531, 8.251], [9.668, 10.548, 9.938], [0.872, 10.011, 8.261], [9.098, 7.367, 2.533], [6.232, 2.037, 6.323], [2.954, 0.088, 9.054], [8.422, 1.108, 5.157], [1.921, 8.328, 5.118], [7.792, 4.772, 10.213], [0.341, 2.835, 6.093], [0.71, 7.081, 3.138], [7.884, 5.235, 3.18], [2.232, 7.088, 0.944], [6.286, 7.013, 6.858], [9.957, 8.909, 0.682], [0.648, 7.541, 7.691], [1.184, 10.673, 2.404], [0.63, 0.642, 4.522], [9.386, 6.836, 7.789], [8.563, 6.757, 11.282], [11.321, 8.437, 9.918], [4.487, 6.955, 8.699], [11.337, 5.159, 6.842], [4.55, 8.13, 0.819], [9.406, 1.083, 0.493], [10.291, 0.642, 6.586], [0.028, 3.915, 3.717], [10.984, 6.496, 0.85], [7.186, 2.588, 8.698], [7.463, 0.385, 10.292], [4.729, 9.514, 9.156], [5.549, 5.371, 5.018], [1.332, 4.745, 1.73], [6.027, 0.36, 4.342], [9.329, 3.526, 6.693], [5.378, 9.809, 2.775], [4.712, 7.747, 5.042], [6.63, 7.517, 2.074], [5.864, 4.807, 8.437], [11.2, 3.291, 8.434], [2.417, 0.893, 0.766]], "P": [[5.881, 6.744, 5.363], [0.947, 8.552, 8.747], [0.785, 3.502, 2.549], [3.115, 8.3, 1.406], [10.747, 3.741, 6.974]], "Si": [[1.515, 0.192, 8.381], [6.875, 1.606, 4.913], [10.66, 6.694, 6.952], [7.683, 6.825, 3.116], [5.851, 8.834, 1.598], [5.977, 6.41, 8.349], [1.69, 10.827, 0.91], [4.759, 10.942, 3.746], [5.705, 2.749, 0.791], [7.585, 3.701, 2.812], [3.147, 1.717, 1.974], [6.728, 1.411, 7.72], [0.33, 1.219, 5.973], [3.813, 8.378, 8.501], [6.378, 0.02, 0.077], [0.958, 6.349, 1.74], [9.913, 1.733, 1.867], [6.646, 3.857, 9.489], [9.054, 0.636, 10.346], [3.454, 8.749, 5.387], [0.477, 8.045, 4.433], [9.607, 7.342, 0.986], [4.52, 11.113, 9.264], [10.652, 9.655, 10.813], [0.019, 10.941, 3.473]]}}, "run_times": ["melt and quench on the learned potential PET-MAD-S 1.6 (with VASP's single points, to correct its pressure), 6 runs (100 to 101 atoms): 8,097 to 10,978 s each on 4 vCPUs (AMD EPYC).", "r²SCAN+rVV10 relaxation in VASP, 6 runs (100 to 101 atoms): 284 to 616 s each on 16 vCPUs (AMD EPYC, Intel Xeon).", "r²SCAN response to a field in VASP, 4 runs (100 to 101 atoms): 1,090 to 1,858 s each on 16 vCPUs (AMD EPYC).", "r²SCAN response to a field in VASP (again, by damped steps, as the Born charges had missed their sum rule), 4 runs (100 to 101 atoms): 1,343 to 3,981 s each on 16 vCPUs (AMD EPYC, Intel Xeon).", "r²SCAN+rVV10 force constants in VASP, 4 runs (100 to 101 atoms): 608 to 1,635 s each on 16 vCPUs (AMD EPYC).", "r²SCAN+rVV10 elastic constants in VASP, 6 runs (100 to 101 atoms): 763 to 1,306 s each on 16 vCPUs (AMD EPYC, Intel Xeon).", "HSE06 levels in VASP, 4 runs (100 to 101 atoms): 161 to 236 s each on 16 vCPUs (AMD EPYC).", "r²SCAN optical spectrum in VASP, 4 runs (100 to 101 atoms): 383 to 700 s each on 16 vCPUs (AMD EPYC, Intel Xeon)."]}